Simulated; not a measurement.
{"formula": "Ti2Rh5Al", "space_group": "Pbam", "property": "plasma frequency and Fermi velocity", "method": {"name": "r²SCAN", "program": "The DFT code and BoltzTraP2 26.3.1", "known_error": "In our tests on 28 metals, its plasma frequencies missed the measured ones by 13% in the median and were mostly too high, most of all in the magnets Fe and FeSn, at 1.7 and 2.6 times the measured."}, "notes": ["BoltzTraP2 interpolated the bands from 1080 irreducible k-points. The sums over the Fermi surface are at 300 K, without spin–orbit coupling. The plasma frequency is Drude's, unscreened. All electrons are taken to have one mean free path λ, which isn't calculated. Correlations that make electrons heavier are left out."], "values": {"plasma_frequency_eV": 2.96, "rms_fermi_velocity_1e5_m_per_s": 2.92, "resistivity_times_mean_free_path_1e-16_ohm_m2": 17.9, "lowest_plasma_frequency_eV": 2.06, "highest_plasma_frequency_eV": 3.35, "resistivity_times_mean_free_path_along_best_axis_1e-16_ohm_m2": 13.6, "resistivity_times_mean_free_path_along_worst_axis_1e-16_ohm_m2": 36.7}, "structure": {"cell": {"a": 5.338, "b": 10.499, "c": 3.977}, "sites": [["Ti", "4g", 0.177, 0.1394, 0], ["Rh", "2b", 0, 0, 0.5], ["Rh", "4g", 0.1893, 0.39, 0], ["Rh", "4h", 0.0763, 0.7442, 0.5], ["Al", "2d", 0, 0.5, 0.5]], "relaxed_in": "r²SCAN", "starting_structure": "a calculated one from the Alexandria database"}, "ground_state": {"method": "r²SCAN", "program": "dft", "energy_above_hull_meV_per_atom": 0, "magnetic_order": "none"}, "notes_on_the_results": {"notes": ["The plasma frequency is 3.35 eV along a, 3.28 along c and 2.06 along b, with a root mean square of 2.96. On their own k-mesh, these sums have 0.55 states per eV and atom at the Fermi level.", "The resistivity times λ is 13.6 × 10⁻¹⁶ Ω m² along c, 15.0 along a and 36.7 along b, with a harmonic mean of 17.9."]}, "run_times": {"this_property": ["r²SCAN single point with band energies, 8 runs (16 atoms, 192 k-points): from 12 s (bands at 80 k-points) to 37 s (bands at 320 k-points) on 16 vCPUs (AMD EPYC), summing to 3.4 min.", "BoltzTraP2, band interpolation and Boltzmann transport, 4 runs (16 atoms): from 3 s (7 bands, 80 irreducible k-points) to 9 s (7 bands, 1,080 irreducible k-points) on 4 vCPUs (AMD EPYC), summing to 18 s.", "Together these used 56 vCPU-minutes."]}}